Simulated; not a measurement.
{"formula": "GaAl3O6", "space_group": "P-1", "property": "point defect", "of": {"defect": "Ga on Al's site", "site": ["Al", "2i", 0.2035, 0.7043, 0.1822]}, "method": {"name": "r²SCAN supercell at one k-point, searched from several starting structures in PBEsol, corrected for its size, and set against HSE06's band edges, with the energies of the states that are stable or nearly so from a larger supercell of 240 atoms", "program": "VASP 6.6.1, with our DFT code for the band edges and the permittivity, and pydefect 0.10.1 for the correction", "known_error": "This sort of defect wasn't checked systematically, but donors' levels deeper than 0.1 eV were 0.4 eV from measured ones on average, and anion vacancies' 0.6 eV; formation energies were 0.5 eV off for Schottky and Frenkel pairs, nearly all in halides, and a like calculation of neutral oxygen vacancies was 0.8 eV off; those tests had no larger supercell."}, "notes": ["O₂ is taken as no richer than at 1000 K and 1 bar, and all else is at 0 K.", "An electron that might trap itself beside it wasn't sought. Only the nearest neighbours are listed, so longer bonds may be left out. An element's sites are numbered in the order in which the structure lists them. HSE06 often makes so wide a gap too narrow, by a few tenths of an eV or, in the widest, by over 2 eV, so levels may lie further from one edge or both than is given, and one just inside the true gap may be missed. The edges' error also passes into the formation energies of charged states, and of those with a shallow or localised carrier.", "The remaining notes are on the crystal's structure and ground state.", "The gap in r²SCAN is typically 20 to 30% too narrow, by our tests."], "caution": "Some of these results are doubtful; see the notes after them.", "values": {"host_band_gap_eV": 5.76, "stable_charges": [0], "transition_levels": [], "formation_energy_with_fermi_level_at_valence_band_top_eV": {"0": 0.05}, "formation_energy_with_fermi_level_in_mid_gap_eV": 0.05, "growth_for_these_energies": {"favours_the_defect": "most", "chemical_potentials_from_elements_at_0_K_eV": {"Ga": -3.57, "Al": -6.62}, "in_equilibrium_with": ["the phases into which the crystal would decompose, in its place", "solid Ga₂O₃ from the Materials Project"]}}, "structure": {"cell": {"a": 5.67, "b": 5.864, "c": 6.13, "alpha": 76.17, "beta": 76.28, "gamma": 89.99}, "sites": [["Ga", "2i", 0.2041, 0.2051, 0.181], ["Al", "2i", 0.2035, 0.7043, 0.1822], ["Al", "2i", 0.3173, 0.0799, 0.6822], ["Al", "2i", 0.3179, 0.579, 0.6813], ["O", "2i", 0.1093, 0.3299, 0.6803], ["O", "2i", 0.1165, 0.8329, 0.6678], ["O", "2i", 0.2577, 0.5078, 0.003], ["O", "2i", 0.2586, 0.9907, 0.0034], ["O", "2i", 0.433, 0.6613, 0.3453], ["O", "2i", 0.4389, 0.1643, 0.3518]], "relaxed_in": "r²SCAN", "starting_structure": "an ordered model of a disordered alloy, made by putting other elements into a structure from the Materials Project or the Crystallography Open Database and relaxing it with the learned potential PET-OMat"}, "ground_state": {"method": "r²SCAN", "program": "our DFT code", "energy_above_hull_meV_per_atom": 12, "magnetic_order": "none"}, "notes_on_the_results": {"notes": ["Charges from +2 to −2 were calculated, in a supercell of 120 atoms whose images lie 10.2 Å apart. There, at one mean-value k-point, away from Γ, VASP relaxed 115 defect structures with PBEsol, and then, with r²SCAN, the best at each charge that the defect held. A relaxation stops, often at its first step in the second functional, once it is predicted to gain under 4 meV more in the first or 8 meV in the second, and that gain is counted. One that runs out of steps may have up to 50 meV left. The size correction (after Kumagai and Oba) uses a static permittivity of 8.2 to 9.6 by axis. Each of three sites of Al had its own search through the charges. The numbers here are for the site Al1, on which the defect costs least in r²SCAN, to within 0.1 eV, in mid-gap.", "Aligned by the mean electrostatic potential, HSE06's valence-band top lies 0.90 eV below r²SCAN's, and its conduction-band bottom 0.22 eV above r²SCAN's, whose gap is 4.64 eV with the supercell's settings. Unless it is said below, a deep level stays put while those edges move, so its depth changes by that edge's shift.", "With r²SCAN, VASP also relaxed the states that are stable or nearly so in a larger supercell, of 240 atoms whose images lie 14.1 Å apart, and corrected them likewise. That changed their energies by −0.01 eV at +1 with the hole trapped and −0.01 eV at 0. The results include those changes, while the structures, the relaxation that follows a capture and any other state's energy are the first cell's. Counting from the valence-band top, the first cell alone gave (+1/0) at 0.72 eV. Not all of that is settled.", "At a charge of 0, it has 4 O at 1.82 to 1.86 Å, where Al had 4 O at 1.75 to 1.80 Å. At a charge of +1 the defect has the localised hole. It is shared by two O, which close from 2.74 to 2.35 Å and hold 46% and 41% of its orbital.", "These energies put the crystal 12 meV per atom above its competing phases of other formulas, which is within the functional's error, so it is taken as level with them, which narrows the chemical potentials' range or fixes them.", "The following capture's numbers are only for information, and aren't settled, since the energy of one of its two charges isn't. At a charge of +1 the defect can capture an electron from the conduction-band bottom, which frees 5.03 eV. The atoms then move, by 1.8 amu^½ Å in mass-weighted distance, and give 1.31 eV to phonons, so the emission peaks at 3.72 eV. Of that relaxation, 0.37 eV is the correction for the cell's size, mostly for the ions' polarisation beyond it. The motion and its forces are only those within the cell. By the forces that set off that motion, the phonons' mean energy is 69 meV, and so the Huang–Rhys factor is 19. That makes the band 0.71 eV wide at half its height in the cold, and 0.76 eV at 300 K. The two states' parabolas cross 2.6 eV up, which is the classical barrier to capture without light. Any error in HSE06's gap passes into these energies.", "The levels on the other sites are only for information, and are from r²SCAN's energies in the first supercell, counted from HSE06's valence-band top. On Al2 it costs 0.11 eV more in mid-gap, and has (+1/0) at 0.63 eV. On Al3 it costs 0.12 eV more in mid-gap, and has (+1/0) at 0.69 eV.", "A hole traps itself beside it by 0.73 eV, and in the perfect crystal by 0.67 eV, so the defect hardly binds it, and the energy and levels at a charge of +1 aren't counted.", "These numbers aren't settled, and are only for information. With the Fermi level at the valence-band top, the formation energy came out at 1.84 eV at a charge of +2 and −0.68 eV at +1. A localised carrier's energy is from an orbital of the distorted cell without it, and moves with its band edge from r²SCAN to HSE06. Counted from the valence-band top, the runs put the level (+1/0) at 0.73 eV."]}, "run_times": {"this_property": ["Our DFT code, r²SCAN single point (20 atoms, 48 k-points): 9 s on 4 vCPUs (Intel Xeon 6975P-C).", "Our DFT code, HSE06 single point with band energies (20 atoms, 36 k-points, bands at 6 k-points): 82 s on 16 vCPUs (AMD EPYC).", "Our DFT code, r²SCAN single point with band energies (20 atoms, 100 k-points, bands at 4 k-points): 10 s on 4 vCPUs (AMD EPYC 9R45).", "Our DFT code, r²SCAN DFPT Γ-point phonons, permittivity and Born charges with their ground state (20 atoms, 48 k-points, further k-points of its own for the field's response): 4 s on one H100 GPU.", "pydefect, finite-size charge corrections, 133 runs: 2 to 7 s each on 4 vCPUs, summing to 5.9 min.", "Its runs, timed or not, include those on the perfect crystal, and any on an element, but not those behind its hull of competing phases."]}}